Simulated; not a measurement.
{"formula": "NiZrTeO6", "space_group": "P-31c", "property": "lattice thermal conductivity", "of": {"temperature_K": 600}, "method": {"name": "the phonons' Boltzmann equation with three-phonon, four-phonon and isotope scattering but none by spins, and wave-like tunnelling between branches, on forces from r²SCAN+U", "program": "The DFT code, phono3py 4.13 and FourPhonon 1.3, with our own scripts for the force constants", "known_error": "In our test of r²SCAN near 300 K on 7 crystals with such strongly damped phonons, it was typically a factor of 1.4 from the measured value, and mostly too low. None of those was a metal or a magnet, or held hydrogen."}, "notes": ["The crystal is taken as perfectly ordered, and any mixing of its elements on one kind of site, as in a solid solution, would usually lower the conductivity, and greatly if their masses differ widely.", "The conductivity is a mean over directions, for the perfect lattice as it is at 0 K, whether or not that survives to this temperature.", "The force constants were fitted to the forces in 78 randomly displaced supercells, with Born charges found by perturbation theory with PBEsol+U, on the crystal as relaxed in that, with a U of 6.2 eV on Ni.", "The forces are those of the antiferromagnetic state that was calculated, at 0 K. Heat that the spins carry is left out, and so is their scattering of phonons. That scattering would lower the lattice's part, above all where the spins are disordered. In our test at 300 K, MnF₂, MnO and MnTe, and NiO and Fe₂O₃ with a U, came out at 0.7 to 1.4 times their measured conductivities, but Cr₂O₃ at 3.4 times.", "The strongest bonds set the cubic forces' share, which says little of a loosely held atom.", "The carriers' medians are weighted by the heat that each mode carries, and that of the free path needn't be the product of the other two. These medians follow whichever modes still carry the heat, so more scattering can raise them.", "Branches are counted from the lowest at each wavevector.", "The phonons' mesh has 405 wavevectors, and a listed mode's share of the heat is that of all its equivalent wavevectors together. The modes nearest Γ also stand for the longer waves that the mesh misses, so their shares, and those of the lowest frequencies, depend on the mesh.", "Tunnelling between branches is in the conductivity, and is left out of the shares of the heat and of the medians.", "The heat capacity and the diffusivity too are the vibrations' alone.", "Wavevectors q are in the reciprocal axes of the conventional cell.", "The values leave out spin–orbit coupling.", "The remaining notes are on the crystal's structure and ground state.", "In our tests on oxides of divalent Mn or Ni, the gap in r²SCAN with a U was mostly too narrow, by up to 1.8 eV.", "r²SCAN+U can choose the wrong magnetic order, or give one to a crystal that really has none."], "caution": "Some of these results are doubtful; see the notes after them.", "values": {"conductivity_W_per_m_K": 2.4, "conductivity_by_axis_W_per_m_K": {"a": 2.5, "b": 2.5, "c": 2.2}, "isotopically_pure_conductivity_W_per_m_K": 2.4, "conductivity_in_100_nm_grains_W_per_m_K": 2.0, "conductivity_by_axis_within_one_100_nm_grain_W_per_m_K": {"a": 2.1, "b": 2.1, "c": 1.9}, "frequency_below_which_heat_is_carried_in_100_nm_grains_cm-1": {"50%": 79, "90%": 331}, "percent_of_heat_by_the_lowest_three_branches_in_100_nm_grains": 37, "lattice_thermal_diffusivity_mm2_per_s": 0.73, "isochoric_heat_capacity_MJ_per_m3_K": 3.25, "heat_carriers": {"median_free_path_nm": 9.5, "median_speed_km_per_s": 3.1, "median_lifetime_ps": 3.2, "percent_of_heat_capacity_that_carries_half_the_heat": 0.67}, "frequency_below_which_heat_is_carried_cm-1": {"50%": 65, "90%": 288}, "percent_of_heat_by_frequency_cm-1": {"0 to 50": 28, "50 to 100": 36, "100 to 150": 15, "150 to 200": 4, "200 to 250": 3, "250 to 300": 4, "300 to 350": 2, "350 to 400": 2, "400 to 450": 0, "over 450": 5}, "percent_of_heat_by_branch": {"1": 11, "2": 22, "3": 8, "4": 19, "5": 3, "6": 6, "7 to 54": 31}, "modes_that_carry_the_most_heat": [{"branch": 4, "at": "q = (1/9, 0, 0)", "equivalent_wavevectors": 6, "frequency_cm-1": 55, "speed_km_per_s": 6.7, "lifetime_ps": 9.1, "percent_of_heat": 11.3}, {"branch": 2, "at": "q = (1/9, 0, 1/5)", "equivalent_wavevectors": 12, "frequency_cm-1": 36, "speed_km_per_s": 3.1, "lifetime_ps": 19, "percent_of_heat": 8.6}, {"branch": 4, "at": "q = (1/9, 0, 1/5)", "equivalent_wavevectors": 12, "frequency_cm-1": 65, "speed_km_per_s": 5.9, "lifetime_ps": 3.4, "percent_of_heat": 5.6}, {"branch": 2, "at": "q = (1/9, 0, 0)", "equivalent_wavevectors": 6, "frequency_cm-1": 28, "speed_km_per_s": 3.3, "lifetime_ps": 17, "percent_of_heat": 5.2}, {"branch": 3, "at": "q = (0, 0, 1/5)", "equivalent_wavevectors": 2, "frequency_cm-1": 39, "speed_km_per_s": 5.1, "lifetime_ps": 13, "percent_of_heat": 3.1}, {"branch": 1, "at": "q = (1/9, 0, 1/5)", "equivalent_wavevectors": 12, "frequency_cm-1": 34, "speed_km_per_s": 3.2, "lifetime_ps": 6.1, "percent_of_heat": 3.0}, {"branch": 2, "at": "q = (1/9, 0, 2/5)", "equivalent_wavevectors": 12, "frequency_cm-1": 55, "speed_km_per_s": 2.5, "lifetime_ps": 7.9, "percent_of_heat": 1.9}, {"branch": 2, "at": "q = (1/9, 1/9, 0)", "equivalent_wavevectors": 6, "frequency_cm-1": 45, "speed_km_per_s": 3.1, "lifetime_ps": 8.0, "percent_of_heat": 1.6}], "heat_capacity_weighted_anharmonic_linewidth_percent_of_frequency": 4.8, "cubic_forces_at_classical_thermal_displacements_percent_of_harmonic": 19, "four_phonon_percent_of_heat_carrying_phonons_scattering": 13, "tunnelling_percent_of_conductivity": 20}, "structure": {"cell": {"a": 5.272, "c": 8.773}, "sites": [["Ni", "2b", 0, 0, 0], ["Zr", "2c", "1/3", "2/3", 0.25], ["Te", "2d", "2/3", "1/3", 0.25], ["O", "12i", 0.0247, 0.36, 0.6303]], "relaxed_in": "r²SCAN+U (U = 2.4 eV on Ni)", "starting_structure": "a calculated one from the Alexandria database"}, "ground_state": {"method": "r²SCAN+U", "program": "dft", "energy_above_hull_meV_per_atom": 141, "magnetic_order": "antiferromagnetic"}, "notes_on_the_results": {"notes": ["The conductivity would be 13% higher without four-phonon scattering, and unchanged in the relaxation-time approximation.", "Our own correction for the longest sound waves, which phono3py's mesh samples poorly, gives 13% of the conductivity.", "The grains' walls are taken to scatter every phonon. The conductivity in grains includes 0.49 W/(m K) of tunnelling, which was calculated again with the walls' scattering added to the modes' widths. The values by axis within one grain include tunnelling.", "Tunnelling isn't calculated again for the mean values without four-phonon scattering and with one isotope of each element, but is held at 0.48 W/(m K).", "By the fitted force constants, the lowest optical mode at Γ is 48 cm⁻¹, moving the atoms mostly along c, with 74% of its kinetic energy on Zr and 20% on Te; and the lowest mode of the waves that double the cell, at M, is 49 cm⁻¹, moving the atoms mostly along c, with 71% of its kinetic energy on Zr, 16% on Ni and 11% on O. A mode can be low because its atoms are heavy, so these shares needn't show which atom is held most loosely.", "At 600 K its phonons are strongly damped. Heat then also shifts their frequencies, which is left out, and can change the value by a third or more.", "A separate calculation of its harmonic spectrum, by frozen waves, found no imaginary mode at its own wavevectors."]}, "run_times": {"this_property": ["Drawing of randomly displaced supercells: 2 s on 4 vCPUs (AMD EPYC).", "r²SCAN+U single point, 82 runs (spin-polarised): from 10 s (54 atoms, 6 k-points) to 86 s (90 atoms, 4 k-points) on 16 vCPUs, summing to 46 min.", "PBEsol+U single point (18 atoms, 48 k-points, spin-polarised): 16 s on 4 vCPUs (Intel Xeon).", "PBEsol+U single point (18 atoms, 245 k-points, spin-polarised): 17 s on 16 vCPUs (Intel Xeon).", "PBEsol+U relaxation (18 atoms, 48 k-points, spin-polarised, 5 steps): 13 s on 16 vCPUs (Intel Xeon).", "PBEsol+U single point with band energies, 3 runs (18 atoms, 245 k-points, spin-polarised): from 12 s (bands at 73 k-points) to 21 s (bands at 21 k-points) on 16 vCPUs, summing to 51 s.", "PBEsol+U DFPT permittivity and Born charges with their ground state (18 atoms, 75 k-points, further k-points of its own for the field's response, spin-polarised): 63 s on 16 vCPUs (Intel Xeon).", "phono3py and FourPhonon, phonon Boltzmann transport with three-phonon scattering and randomly sampled four-phonon processes, after a fit of force constants to given forces (18 atoms, 405 three-phonon q-points): 3.2 min on 16 vCPUs (AMD EPYC).", "Together these used 14 vCPU-hours."]}}